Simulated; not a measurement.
{"formula": "Ti2Ta4V", "space_group": "P-1", "property": "plasma frequency and Fermi velocity", "method": {"name": "r²SCAN", "program": "The DFT code and BoltzTraP2 26.3.1", "known_error": "In our tests on 28 metals, its plasma frequencies missed the measured ones by 13% in the median and were mostly too high, most of all in the magnets Fe and FeSn, at 1.7 and 2.6 times the measured."}, "notes": ["The sums over the Fermi surface are at 300 K, without spin–orbit coupling. The plasma frequency is Drude's, unscreened. All electrons are taken to have one mean free path λ, which isn't calculated. Correlations that make electrons heavier are left out.", "These are the figures of the magnetic order that is given, and can change much with that order.", "The remaining notes are on the crystal's structure and ground state.", "r²SCAN can give a metal moments that are too large, or that the real one lacks, and can choose the wrong order."], "caution": "Some of these results are doubtful; see the notes after them.", "values": {"plasma_frequency_eV": 3.24, "rms_fermi_velocity_1e5_m_per_s": 2.49, "resistivity_times_mean_free_path_1e-16_ohm_m2": 12.8, "lowest_plasma_frequency_eV": 2.99, "highest_plasma_frequency_eV": 3.41, "resistivity_times_mean_free_path_along_best_axis_1e-16_ohm_m2": 11.7, "resistivity_times_mean_free_path_along_worst_axis_1e-16_ohm_m2": 14.4}, "structure": {"cell": {"a": 2.86, "b": 7.057, "c": 7.057, "alpha": 118.52, "beta": 98.05, "gamma": 96.86}, "sites": [["Ti", "2i", 0.5042, 0.2737, 0.4171], ["Ta", "2i", 0.1319, 0.5724, 0.8544], ["Ta", "2i", 0.2612, 0.1383, 0.7197], ["V", "1a", 0, 0, 0]], "relaxed_in": "r²SCAN", "starting_structure": "a calculated one from the Alexandria database"}, "ground_state": {"method": "r²SCAN", "program": "dft", "energy_above_hull_meV_per_atom": 81, "magnetic_order": "antiferromagnetic"}, "notes_on_the_results": {"notes": ["The plasma frequency is 3.41 eV at 11° from [101], 3.32 at 17° from a and 2.99 at 11° from the normal to the ac plane, with a root mean square of 3.24. On their own k-mesh, these sums have 1.12 states per eV and atom at the Fermi level.", "The resistivity times λ is 11.7 × 10⁻¹⁶ Ω m² at 15° from c, 12.6 at 14° from the normal to the bc plane and 14.4 at 15° from the normal to the ac plane, with a harmonic mean of 12.8.", "A check of the slopes at some points suggests that the interpolation makes the plasma frequency about 5% too low."]}, "run_times": {"this_property": ["r²SCAN single point with band energies, 34 runs (14 atoms, 420 k-points, spin-polarised): from 48 s (bands at 170 k-points) to 4.4 min (bands at 416 k-points) on 16 vCPUs, summing to 57 min.", "BoltzTraP2, band interpolation and Boltzmann transport, 3 runs (14 atoms): from 8 s (26 bands, 170 irreducible k-points) to 18 s (26 bands, 1,250 irreducible k-points) on 4 vCPUs (AMD EPYC), summing to 35 s.", "BoltzTraP2, band interpolation and Boltzmann transport, 2 runs (14 atoms, 28 bands): 37 s (3,706 irreducible k-points) and 4.8 min (9,570 irreducible k-points) on 32 vCPUs.", "Together these used 18 vCPU-hours."]}}